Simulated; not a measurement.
{"formula": "CdZnSe2", "space_group": "Cm", "property": "spontaneous polarisation and its reversal", "method": {"name": "r²SCAN+rVV10, by the Berry phase along a path from a relaxed non-polar structure, at 0 K", "program": "The DFT code, with our own scripts for that structure, the path, the branch and the barrier", "known_error": "The error of these figures isn't known, since our tests against measurement counted no such run."}, "notes": ["Of five far references that were found, DFT was given only the two that a learned potential, PET-OMat, chose after relaxing each itself. No value here is the potential's.", "The search can miss a real ferroelectric, as in our tests it did NaNO₂, which reverses by turning its groups.", "The remaining notes are on the crystal's structure and ground state.", "The gap in r²SCAN+rVV10 is typically 20 to 30% too narrow, by our tests."], "caution": "Some of these results are doubtful; see the notes after them.", "structure": {"cell": {"a": 13.726, "b": 4.123, "c": 7.23, "beta": 99.62}, "sites": [["Cd", "2a", 0, 0, 0], ["Cd", "2a", 0.2438, 0, 0.7335], ["Zn", "2a", 0.4926, 0, 0.484], ["Zn", "2a", 0.7485, 0, 0.2447], ["Se", "2a", 0.1949, 0, 0.0709], ["Se", "2a", 0.4381, 0, 0.7878], ["Se", "2a", 0.6731, 0, 0.5285], ["Se", "2a", 0.9295, 0, 0.3179]], "relaxed_in": "r²SCAN+rVV10", "starting_structure": "a calculated one from the Alexandria database"}, "values": {"spontaneous_polarisation_μC_per_cm2": null, "switching_barrier_upper_bound_meV_per_atom": null, "polar_well_depth_upper_bound_meV_per_atom": null, "ideal_switching_field_upper_bound_MV_per_cm": null}, "ground_state": {"method": "r²SCAN+rVV10", "program": "dft", "energy_above_hull_meV_per_atom": 10, "magnetic_order": "none"}, "notes_on_the_results": {"notes": ["This run failed a check, so its figures are only in these notes, as calculated, and aren't given as values. The route that was found is so long and so high that it says little of the crystal's own polarisation.", "The polarisation came out as 94.6 μC/cm², along [0.33 0 1]. The polarisation is the change from the reference, a non-polar structure halfway to the reversed crystal, on the one branch that the Berry phase follows over 10 points of a path from there to the crystal, which are interpolated and not relaxed. It is the charge that this route carries, and one that moves other atoms, or turns whole molecules, can give another size or the opposite sign.", "Relaxed with its symmetry held, the reference has space group C2/m, and came out 121 meV per atom above the crystal.", "With its own axes and origin, it has a = 14.734 Å, b = 4.202 Å, c = 7.43 Å and beta = 119.65°, with Cd at 4i (0.1062, 0, 0.258), Zn at 4i (0.4334, 0, 0.2632), Se at 4i (0.1256, 0, 0.9302) and Se at 4i (0.366, 0, 0.5098).", "From the reference to the crystal, the crystal's sites move along the polarisation by Cd1 +0.76, Cd2 +2.24, Zn1 +0.27, Zn2 +2.69, Se1 −0.15, Se2 +0.68, Se3 −0.94 and Se4 +0.40 Å, measured from the mean of the Se atoms.", "Barrier to reversal: at most 694 meV per atom, at 36% of the way from the crystal to the reference. The points between the two are interpolated and not relaxed, so the hump may be far smaller or absent on a better path, and another route could be easier. Without the hump, the barrier would be the reference's own height.", "Ideal switching field: at most 214 MV/cm, from the path's steepest slope of the energy against the polarisation, with the whole crystal turning over at once. Real crystals switch at far lower fields, by moving the walls between domains, if they don't break down first.", "The path has a gap at every point that was calculated, and the reference's is 1.40 eV.", "Another reference, in space group C2/m, lies 185 meV per atom above the crystal. It gives no polarisation, since it has no gap, or one under 0.15 eV, in r²SCAN+rVV10 (whose gaps are usually too narrow).", "The search found only far references, which take a large shear, or a shift of over 1.2 Å for some atom or 0.56 Å as a root mean square. A real crystal may well not switch by so long a route.", "A path with a barrier of over 300 meV per atom doesn't show that a field could reverse the crystal.", "The remaining notes are on the crystal's structure and ground state.", "Another structure of this formula, one built by analogy in space group I-42d, lies 5 meV per atom below the crystal."]}, "run_times": {"this_property": ["The learned potential PET-OMat, screening of polarisation-switching paths (8 atoms, 5 paths): 17 s on 4 vCPUs (Intel Xeon).", "r²SCAN+rVV10 relaxation, 4 runs (8 atoms): from 12 s (200 k-points, 3 steps) to 47 s (616 k-points, 4 steps) on 16 vCPUs (AMD EPYC), summing to 96 s.", "r²SCAN+rVV10 relaxation, 2 runs (8 atoms, 48 k-points): 13 s (5 steps) and 74 s (21 steps) on 4 vCPUs (AMD EPYC).", "r²SCAN+rVV10 single point with band energies (8 atoms, 48 k-points, bands at 104 k-points): 9 s on 16 vCPUs (AMD EPYC).", "r²SCAN+rVV10 single point with band energies, 2 runs (8 atoms, 48 k-points): 9 s (bands at 19 k-points) and 9 s (bands at 15 k-points) on 4 vCPUs (AMD EPYC).", "r²SCAN+rVV10 single point with Berry-phase polarisation, 10 runs (8 atoms, 320 k-points): 33 to 74 s each on 16 vCPUs, summing to 7.8 min.", "Together these used 2.7 vCPU-hours."]}}